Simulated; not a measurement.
{"formula": "CrBe2", "space_group": "P6_3/mmc", "property": "orbital make-up of the electronic states", "method": {"name": "r²SCAN, with Löwdin's projections of the states", "program": "our DFT code", "known_error": "In our tests on 61 crystals, our DFT code and VASP agreed within 0.05 eV on a centre and 1 point on a share nine times in ten, but another choice of orbitals often changes a share by 10 to 60% of itself, and typically moves a centre by 0.1 eV, or by 0.3 for an early metal's d and 0.7 for a metal's p."}, "notes": ["Our DFT code projects the states on free atoms' orbitals, made orthogonal by Löwdin's method, and our own script averages over energy, so counts and shares are approximate.", "A shell's centre is the mean energy of the middle 80% of its filled states, over all its element's atoms, and its marks are the means around their 10% and 90% points. Its count includes its share of the bonds, so a formally empty shell has one too.", "Energies are from the valence-band top, and states are counted down to −17 eV. A shell may have gaps between its marks, so its centre is a mean and needn't be a level. Weight in a distant band can pull a mark far out, and the centre too.", "The shares of the highest filled and the lowest empty state are means over any states that are degenerate with them. Those within 0.3 eV can differ, since a flatter band nearby can outweigh that state.", "The remaining notes are on the crystal's structure and ground state.", "A real form can lie above another if it is made at high pressure or temperature. DFT can also misrank two forms, as r²SCAN puts rutile above anatase, and hcp Co above bcc.", "r²SCAN puts the magnetic metals Cr, Fe and Co too low in energy beside many of their compounds, so one that has been made can seem unstable, most of all where that element is among its competing phases.", "In an intermetallic compound, boride, carbide or silicide of a transition metal, the gap in r²SCAN can be too wide as well as too narrow.", "r²SCAN can choose the wrong magnetic order, or give one to a crystal that really has none."], "caution": "Some of these results are doubtful; see the notes after them.", "structure": {"cell": {"a": 4.307, "c": 7.08}, "sites": [["Cr", "4f", "1/3", "2/3", 0.0646], ["Be", "2a", 0, 0, 0], ["Be", "6h", 0.8318, 0.6636, 0.25]], "relaxed_in": "r²SCAN", "starting_structure": "a calculated one from the Materials Project"}, "values": {"filled_shells": {"Cr 3d": {"electrons_per_atom": 4.9, "centre_eV": -2.04, "lower_mark_eV": -4.0, "upper_mark_eV": -1.0}}, "shares_within_0.3_eV_of_the_valence_band_top_percent": {"Cr 3d": 51, "the rest": 49}, "shares_within_0.3_eV_of_the_conduction_band_bottom_percent": {"Cr 3d": 65, "the rest": 35}, "shares_of_the_highest_filled_state_percent": {"Cr 3d": 47, "the rest": 53}, "shares_of_the_lowest_empty_state_percent": {"Cr 3d": 63, "the rest": 37}}, "ground_state": {"method": "r²SCAN", "program": "our DFT code", "energy_above_hull_meV_per_atom": 12, "magnetic_order": "antiferromagnetic"}, "notes_on_the_results": {"notes": ["The rest of the states lies in shells that aren't named, such as most elements' outer s, or in no orbital, as between the atoms. At the valence-band top it is so large that the named shells are a poor description. Most metals' empty p shells aren't projected on, so their neighbours' counts and shares take in part of that weight.", "The remaining notes are on the crystal's structure and ground state.", "The crystal lies 12 meV per atom above another structure of this formula, one from our own calculations in space group Fd-3m."]}, "run_times": {"this_property": ["Our DFT code, r²SCAN single point with density of states (12 atoms, 256 k-points, 1,800-point k-mesh for the density of states, spin-polarised): 26 s on 16 vCPUs (AMD EPYC)."]}}